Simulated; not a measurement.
{"material": "amorphous SiO₂/largely crystalline HfO₂ with an oxide layer of 50% Sc and 50% V", "family": "dipole layers between amorphous silica and largely crystalline hafnia", "design": {"dopant": "Sc", "codopant": "V", "share": 50}, "added_cations_1e14_per_cm2": {"Sc": 3.63, "V": 3.63}, "method": "Learned potentials made this structure. NEP89 quenched the two films, and PET-MAD relaxed them, and then, with every mass set to 25 u, melted the middle of the stack at 5000 K, held it at 3200 K for 4.5 ps, cooled it to 1400 K in 9 ps and then to 100 K, and relaxed it. r²SCAN at 500 eV (PAW, Γ point, dipole correction) then relaxed it for up to 12 steps, towards 0.12 eV/Å. Atoms tagged 0 stayed where the potentials put them, and those tagged 2 moved as one body. The undoped stacks' and crystalline oxides' values were calculated beforehand in the DFT code, with the same PAW files. A threshold shift is the vacuum step of a blank, which is the same stack with a layer of HfO₂, less this stack's.", "check_against_measurements": "This method missed its check: for six elements, differences between mean shifts were 0.32 V off, where 0.25 was allowed and predicting no change gives 0.44. That supports a large change's direction, and not its size. The other quantities are unchecked. Measured with Sc alone, in other stacks: −0.05 V for a whole film of its oxide, with fixed charge taken out (Adachi et al., ECS Transactions 11(4), 157, 2007). No measured shift was compared for V.", "limits": "There is no silicon channel, gate metal or fixed charge, and the layer was put at the interface by hand. The potentials have no explicit long-range electrostatics. PET-MAD's energies favour large dipoles more than r²SCAN's do, so it probably exaggerates differences between layers. The slab's free faces can set its gap. The melt's height is fixed by an assumed volume for each oxide, which the added thickness mostly repeats.", "note": "This is one small glass. Its step scatters from glass to glass by 0.6 to 1.2 V, depending on the layer, so only the mean of many is a prediction. A state's shares are as the DFT code divides it among the atoms, and another division would give other shares.", "zero_of_the_shifts": "The blank only adds HfO₂ to HfO₂, which should shift nothing, yet its vacuum step lies 0.26 ± 0.05 V from that of the stack with no layer, for an unknown cause. So the zero of these shifts is unsure by about that much, and those from the blank were mostly more negative than the measured ones. This layer's mean shift is negative from the blank and positive from the stack with no layer, so the calculation doesn't show which way it moves a threshold.", "threshold_shift_of_all_cells_V": {"mean": -0.174, "standard_error": 0.071, "cells": 126, "mean_from_the_stack_with_no_layer": 0.092}, "r2SCAN": {"vacuum_step_hafnia_less_silica_eV": -1.128, "slab_gap_eV": 2.34, "highest_filled_state_shares": {"O": 0.95, "Si": 0.0, "Hf": 0.05, "V": 0.0, "Sc": 0.0}, "lowest_empty_state_shares": {"O": 0.29, "Si": 0.02, "Hf": 0.0, "V": 0.68, "Sc": 0.01}, "threshold_shift_V": -0.532, "largest_force_left_eV_per_angstrom": 0.428, "dopants": {"Sc": {"effective_coordination_number": 4.84, "oxygen_bond_angstrom": 2.072, "share_of_its_oxygens_on_Si": 0.31, "share_of_its_oxygens_on_Hf": 0.5}, "V": {"effective_coordination_number": 3.8, "oxygen_bond_angstrom": 1.701, "share_of_its_oxygens_on_Si": 0.31, "share_of_its_oxygens_on_Hf": 0.44}}, "Si_O_Si_bridges": 43, "oxygens_on_one_Si": 10, "O_O_bonds": 0}, "structure_from_the_learned_potentials": {"cell_angstrom": [10.5, 10.5, 29.0], "elements": "O O O O O O Si O O O O Si O Si O O O O O O Si Si O O O Si O O Si Si O O Si O O O Si Si O O O Si O Si O Si O O O O O Si Si Si O O Si Si O Si O Si O Si O O O Si O O O Si O Hf Hf O O Hf O Hf Hf O O Hf O O Hf O O O O O Hf Hf Hf O O O O O O Hf O Hf O O O Hf O Hf O Hf Hf Hf O O Hf O O O O O O Hf O O O O O O O O Hf O O O Hf Hf O O Hf Hf O O O V O O O Sc O V Sc O O O O O O Sc O O O Sc V V O O", "tags": "011100101001001010101011100101000010110010110100011001110010010011011101122211221122222221111111222122221222111221111121211112221121122121222111111111111111111111111111", "positions_angstrom": [[5.513, 0.102, 5.352], [9.478, 0.898, 9.705], [4.655, 10.146, 14.732], [6.585, 7.027, 9.919], [1.048, 9.253, 6.115], [4.401, 6.578, 8.24], [4.322, 3.255, 9.43], [0.268, 1.223, 5.31], [6.073, 2.374, 11.885], [9.171, 1.807, 7.297], [7.974, 6.078, 5.182], [5.006, 3.622, 12.185], [6.774, 4.021, 6.161], [9.333, 6.546, 7.924], [8.249, 10.234, 12.052], [2.059, 8.61, 8.429], [8.456, 8.988, 9.733], [5.366, 3.629, 8.242], [9.196, 6.549, 9.541], [2.837, 3.448, 8.802], [5.288, 7.579, 9.14], [8.251, 4.642, 5.961], [1.136, 3.464, 13.487], [8.235, 7.59, 11.901], [3.676, 2.847, 12.844], [6.03, 10.327, 8.366], [4.247, 4.987, 6.198], [6.408, 0.335, 9.872], [10.263, 1.562, 8.449], [2.641, 8.524, 9.933], [8.074, 7.434, 7.369], [4.642, 2.486, 5.943], [9.298, 1.867, 5.677], [9.106, 3.44, 5.239], [9.285, 8.589, 14.129], [2.879, 0.58, 5.851], [5.511, 1.085, 11.042], [8.202, 8.833, 12.984], [4.71, 0.629, 7.825], [7.489, 8.835, 5.256], [5.43, 4.792, 13.155], [4.408, 0.924, 6.235], [0.15, 5.958, 12.207], [2.124, 2.548, 12.597], [7.22, 0.104, 7.312], [1.637, 6.094, 11.509], [5.75, 8.758, 8.129], [9.016, 5.047, 7.35], [2.831, 7.26, 6.295], [1.688, 2.602, 11.053], [2.539, 9.981, 10.701], [1.318, 0.357, 6.231], [1.547, 7.996, 7.021], [1.537, 3.559, 9.753], [1.72, 7.523, 10.769], [1.489, 5.074, 10.252], [7.268, 7.373, 5.936], [4.265, 6.544, 6.618], [5.093, 10.436, 12.104], [5.257, 3.793, 6.63], [1.049, 0.831, 7.768], [5.248, 9.444, 13.389], [5.643, 7.14, 5.976], [7.098, 10.354, 5.7], [4.598, 4.226, 10.706], [4.202, 8.188, 10.159], [0.276, 7.023, 7.304], [9.065, 10.17, 10.644], [6.745, 8.944, 13.661], [0.254, 3.024, 8.963], [8.124, 0.929, 5.039], [8.1, 7.49, 10.298], [2.411, 0.123, 15.859], [0.336, 1.828, 23.531], [0.337, 7.083, 23.529], [5.589, 2.981, 23.952], [1.002, 2.408, 16.864], [2.28, 3.421, 18.371], [9.09, 8.232, 23.954], [9.087, 9.668, 22.425], [0.602, 0.519, 16.56], [0.397, 10.184, 18.247], [2.081, 8.23, 23.955], [7.336, 7.084, 23.534], [7.336, 0.578, 21.944], [3.836, 0.578, 21.942], [2.087, 4.417, 22.432], [5.587, 8.232, 23.961], [9.087, 5.79, 23.902], [3.79, 7.286, 18.389], [2.516, 2.055, 19.747], [7.954, 6.306, 15.532], [5.479, 8.578, 18.667], [10.393, 4.324, 16.744], [5.56, 3.238, 18.34], [9.005, 9.902, 20.323], [7.34, 3.305, 22.138], [3.836, 5.83, 21.947], [0.34, 5.821, 21.949], [8.2, 1.864, 18.524], [0.338, 3.295, 22.14], [3.836, 7.081, 23.533], [5.584, 0.54, 23.899], [2.085, 9.666, 22.424], [2.156, 4.93, 20.139], [0.336, 8.545, 22.131], [2.089, 5.788, 23.904], [5.588, 4.421, 22.428], [4.295, 8.139, 13.293], [3.697, 0.548, 19.849], [5.721, 7.166, 20.143], [5.586, 9.669, 22.43], [9.09, 4.419, 22.431], [7.476, 6.048, 19.8], [1.205, 7.349, 19.064], [10.433, 5.491, 14.957], [2.136, 6.93, 17.18], [5.529, 9.809, 20.333], [2.084, 2.977, 23.96], [3.874, 2.367, 17.4], [3.837, 3.304, 22.143], [6.784, 7.182, 17.845], [8.905, 4.695, 20.327], [4.084, 5.882, 19.879], [9.166, 7.227, 19.873], [9.085, 0.538, 23.898], [3.837, 8.552, 22.145], [0.336, 0.571, 21.946], [5.708, 4.587, 20.231], [5.568, 1.74, 19.618], [7.335, 5.831, 21.95], [0.273, 3.932, 18.689], [7.324, 0.443, 19.756], [9.087, 2.98, 23.957], [5.585, 5.79, 23.902], [9.978, 6.11, 17.495], [7.337, 1.834, 23.527], [0.27, 9.001, 19.759], [7.336, 8.552, 22.143], [2.085, 0.536, 23.896], [3.836, 1.83, 23.528], [0.109, 5.682, 19.708], [2.146, 9.706, 20.327], [4.143, 10.07, 18.057], [5.387, 5.648, 15.822], [8.052, 1.807, 16.817], [0.003, 9.728, 11.301], [4.037, 4.553, 18.388], [1.65, 8.861, 13.175], [4.24, 6.192, 13.91], [4.348, 1.765, 10.122], [1.478, 10.056, 12.07], [4.322, 0.73, 16.424], [0.996, 8.26, 16.112], [7.063, 4.655, 17.939], [8.953, 4.041, 13.128], [2.752, 5.814, 12.614], [1.882, 4.99, 16.883], [3.312, 7.18, 15.565], [2.815, 8.909, 14.82], [8.729, 3.238, 16.215], [1.75, 0.997, 13.014], [6.31, 1.909, 16.649], [9.739, 7.327, 15.589], [6.781, 5.902, 16.64], [10.358, 4.702, 13.38], [9.073, 0.604, 16.115], [6.964, 9.838, 18.199]]}, "structure_after_r2SCAN": {"cell_angstrom": [10.5, 10.5, 29.0], "elements": "O O O O O O Si O O O O Si O Si O O O O O O Si Si O O O Si O O Si Si O O Si O O O Si Si O O O Si O Si O Si O O O O O Si Si Si O O Si Si O Si O Si O Si O O O Si O O O Si O Hf Hf O O Hf O Hf Hf O O Hf O O Hf O O O O O Hf Hf Hf O O O O O O Hf O Hf O O O Hf O Hf O Hf Hf Hf O O Hf O O O O O O Hf O O O O O O O O Hf O O O Hf Hf O O Hf Hf O O O V O O O Sc O V Sc O O O O O O Sc O O O Sc V V O O", "tags": "011100101001001010101011100101000010110010110100011001110010010011011101122211221122222221111111222122221222111221111121211112221121122121222111111111111111111111111111", "positions_angstrom": [[5.513, 0.102, 5.352], [9.482, 0.909, 9.703], [4.646, 10.281, 14.812], [6.567, 7.028, 9.909], [1.048, 9.253, 6.115], [4.401, 6.578, 8.24], [4.316, 3.264, 9.428], [0.268, 1.223, 5.31], [5.985, 2.424, 11.919], [9.171, 1.807, 7.297], [7.974, 6.078, 5.182], [4.91, 3.679, 12.194], [6.774, 4.021, 6.161], [9.333, 6.546, 7.924], [8.158, 10.314, 11.99], [2.059, 8.61, 8.429], [8.423, 9.009, 9.699], [5.366, 3.629, 8.242], [9.182, 6.57, 9.54], [2.837, 3.448, 8.802], [5.268, 7.588, 9.144], [8.251, 4.642, 5.961], [0.972, 3.417, 13.465], [8.17, 7.661, 11.886], [3.573, 2.909, 12.855], [6.03, 10.327, 8.366], [4.247, 4.987, 6.198], [6.37, 0.346, 9.887], [10.263, 1.562, 8.449], [2.609, 8.523, 9.944], [8.074, 7.434, 7.369], [4.642, 2.486, 5.943], [9.298, 1.867, 5.677], [9.106, 3.44, 5.239], [9.264, 8.765, 14.029], [2.879, 0.58, 5.851], [5.471, 1.115, 11.067], [8.125, 8.932, 12.938], [4.71, 0.629, 7.825], [7.489, 8.835, 5.256], [5.272, 4.895, 13.127], [4.408, 0.924, 6.235], [0.012, 5.894, 12.075], [2.033, 2.561, 12.597], [7.22, 0.104, 7.312], [1.54, 6.098, 11.487], [5.75, 8.758, 8.129], [9.016, 5.047, 7.35], [2.831, 7.26, 6.295], [1.631, 2.619, 11.046], [2.482, 9.971, 10.714], [1.318, 0.357, 6.231], [1.547, 7.996, 7.021], [1.53, 3.568, 9.736], [1.658, 7.541, 10.775], [1.5, 5.094, 10.211], [7.268, 7.373, 5.936], [4.265, 6.544, 6.618], [5.034, 10.483, 12.141], [5.257, 3.793, 6.63], [1.049, 0.831, 7.768], [5.192, 9.537, 13.468], [5.643, 7.14, 5.976], [7.098, 10.354, 5.7], [4.544, 4.25, 10.693], [4.17, 8.179, 10.166], [0.276, 7.023, 7.304], [9.021, 10.189, 10.621], [6.697, 9.028, 13.671], [0.251, 3.032, 8.939], [8.124, 0.929, 5.039], [8.075, 7.514, 10.282], [2.435, 0.404, 15.92], [0.23, 1.885, 23.717], [0.231, 7.14, 23.716], [5.483, 3.038, 24.139], [0.931, 2.592, 16.932], [2.172, 3.561, 18.469], [8.984, 8.29, 24.14], [8.981, 9.725, 22.612], [0.586, 0.617, 16.631], [0.457, 10.499, 18.41], [1.975, 8.288, 24.142], [7.23, 7.142, 23.721], [7.23, 0.636, 22.131], [3.73, 0.636, 22.129], [1.98, 4.474, 22.619], [5.481, 8.289, 24.148], [8.981, 5.848, 24.089], [3.493, 7.418, 18.611], [2.391, 2.185, 19.85], [7.948, 6.466, 15.696], [5.295, 8.711, 18.727], [10.462, 4.568, 16.697], [5.468, 3.376, 18.488], [8.912, 9.963, 20.48], [7.234, 3.362, 22.324], [3.73, 5.887, 22.134], [0.234, 5.879, 22.136], [8.039, 2.034, 18.759], [0.232, 3.353, 22.327], [3.73, 7.138, 23.72], [5.478, 0.598, 24.086], [1.979, 9.723, 22.61], [2.036, 5.042, 20.312], [0.23, 8.603, 22.317], [1.983, 5.846, 24.09], [5.482, 4.478, 22.615], [4.215, 8.244, 13.421], [3.629, 0.716, 20.011], [5.673, 7.193, 20.047], [5.48, 9.726, 22.616], [8.984, 4.476, 22.618], [7.336, 5.925, 20.033], [0.94, 7.556, 19.283], [10.389, 5.608, 14.836], [1.884, 7.151, 17.284], [5.416, 9.878, 20.502], [1.978, 3.035, 24.147], [3.818, 2.513, 17.545], [3.731, 3.361, 22.33], [6.135, 7.616, 17.27], [8.864, 4.662, 20.545], [3.94, 5.994, 20.025], [8.88, 7.11, 19.806], [8.979, 0.595, 24.084], [3.731, 8.61, 22.331], [0.23, 0.629, 22.132], [5.565, 4.614, 20.44], [5.46, 1.845, 19.763], [7.229, 5.888, 22.136], [0.168, 4.297, 18.683], [7.202, 0.513, 19.926], [8.981, 3.037, 24.144], [5.479, 5.847, 24.088], [10.302, 6.516, 17.205], [7.231, 1.892, 23.713], [0.265, 9.317, 19.907], [7.23, 8.61, 22.33], [1.979, 0.593, 24.083], [3.729, 1.888, 23.715], [-0.011, 5.82, 19.98], [2.101, 9.851, 20.523], [4.011, 10.246, 18.2], [5.304, 5.609, 15.658], [8.014, 2.054, 17.036], [-0.072, 9.704, 11.326], [3.936, 4.664, 18.57], [1.628, 8.858, 13.2], [4.079, 6.269, 13.966], [4.327, 1.779, 10.119], [1.416, 10.034, 12.084], [4.294, 0.9, 16.528], [0.886, 8.742, 16.138], [6.808, 5.034, 18.087], [8.801, 4.112, 13.208], [2.584, 5.853, 12.662], [1.93, 5.153, 16.954], [3.078, 7.332, 15.652], [2.75, 9.112, 14.909], [8.677, 3.523, 16.53], [1.731, 0.983, 13.002], [6.268, 2.137, 16.814], [9.715, 7.509, 15.491], [6.563, 6.135, 16.595], [10.243, 4.718, 13.33], [9.028, 0.861, 16.325], [6.852, 9.942, 18.373]]}, "run_times": ["melt and quench of 2 cells with the learned potential PET-MAD, 64 runs (168 atoms): 1,994 to 5,073 s each on 4 vCPUs (AMD EPYC, Intel Xeon).", "r²SCAN relaxation, 128 runs (168 atoms): 128 to 999 s each on 16 vCPUs (AMD EPYC, Intel Xeon).", "HSE06 single point, 4 runs (168 atoms): 721 to 1,553 s each on 16 vCPUs (AMD EPYC, Intel Xeon)."]}